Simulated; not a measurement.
{"formula": "Ba2HoPaO6", "space_group": "Fm-3m", "property": "relaxed structure and formation energy", "method": {"name": "r²SCAN", "program": "Our DFT code, and our DFT code for spin–orbit coupling", "known_error": "On compounds of Pa to Cm in our tests, with or without rVV10, it missed over 50 measured formation enthalpies by 0.07 to 0.08 eV per atom and 147 volumes by 2.2% on average. Its competing phases and elements may have used any of our builds. Put on one zero, their energies agreed within 0.13 meV per atom in nine of ten, but about one magnetic run in fifty ended in another state."}, "notes": ["A learned potential took the relaxation's first steps, and DFT finished it. No distortion of lower symmetry was looked for, except any that an order of spins or orbitals brings, so the crystal may be unstable against one.", "The values with spin–orbit coupling rest on a further run, with no atom moved. All the others leave it out. With Pa to Cm we haven't tested the coupling's effect on the formation energy against measurement, and it can differ much between functionals and between programs.", "The hull is built from a list of measured and predicted phases of these elements, in the same method. Most of those were relaxed by a learned potential and then loosely by DFT, which in a few left the potential's cell as it was.", "Our list of phases has no other structure of this formula, so none was compared.", "Few compounds of Pa have been made, so a missing competing phase is likelier than usual.", "The relaxed crystal is itself among the listed phases, one from the Materials Project.", "Ho is calculated as trivalent, with its 4f electrons held in the core, so their moment and levels are left out. Its PAW file is pslibrary's, regenerated with an added f projector that was set by agreement with VASP.", "Protactinium has no stable isotope, so this crystal is radioactive.", "Where empty 5f levels set the gap, that in r²SCAN can be far narrower than a hybrid functional's, and we haven't tested it against measurement.", "With spin–orbit coupling a gap in r²SCAN is usually too narrow, so it needn't be nearer the real one than the gap without."], "structure": {"cell": {"a": 8.777}, "sites": [["Ba", "8c", 0.25, 0.25, 0.25], ["Ho", "4a", 0, 0, 0], ["Pa", "4b", 0.5, 0.5, 0.5], ["O", "24e", 0.2531, 0, 0]], "relaxed_in": "r²SCAN", "before_relaxation": {"source": "a calculated one from the Materials Project", "space_group": "Fm-3m", "cell": {"a": 8.786}, "sites": [["Ba", "8c", 0.25, 0.25, 0.25], ["Ho", "4a", 0, 0, 0], ["Pa", "4b", 0.5, 0.5, 0.5], ["O", "24e", 0.2531, 0, 0]]}}, "values": {"formation_energy_eV_per_atom": -3.631, "energy_above_hull_meV_per_atom": 0, "band_gap_eV": 3.88, "gap_is_direct": true, "least_direct_gap_eV": 3.88, "density_g_per_cm3": 7.53, "volume_Å3_per_atom": 16.9, "magnetic_order_without_4f_moments": "none", "formation_energy_with_spin_orbit_eV_per_atom": -3.645, "band_gap_with_spin_orbit_eV": 3.61, "least_direct_gap_with_spin_orbit_eV": 3.65, "dimensions_of_bonding": 3, "is_polar": false, "nearest_neighbours_Å": {"Pa–O": 2.17, "Ho–O": 2.22, "Ba–O": 3.1}, "neighbours": {"Ba": "12 O at 3.10 Å [BaO₁₂ cuboctahedron]", "Ho": "6 O at 2.22 Å [HoO₆ octahedron]", "Pa": "6 O at 2.17 Å [PaO₆ octahedron]", "O": "1 Pa at 2.17 Å, 1 Ho at 2.22 Å and 4 Ba at 3.10 Å"}, "shortest_distances_of_other_pairs_Å": {"Ba–Ho": 3.8, "Ba–Pa": 3.8}, "lowest_mixture_of_other_formulas": [{"formula": "Ba4Pa2O9", "space_group": "P2_1/c", "share_of_atoms": 0.75, "formation_energy_eV_per_atom": -3.489, "structure_is_by_analogy": true}, {"formula": "Ho2O3", "space_group": "Ia-3", "share_of_atoms": 0.25, "formation_energy_eV_per_atom": -3.938, "structure_is_from": "the Materials Project"}], "energy_above_that_mixture_meV_per_atom": -30}, "notes_on_the_results": {"notes": ["Through its 12 O, Ba shares faces with 6 Ba, 4 Ho and 4 Pa, and corners with 12 Ba. Through its 6 O, Ho shares faces with 8 Ba, and corners with 6 Pa. Through its 6 O, Pa shares faces with 8 Ba, and corners with 6 Ho.", "The formation energy is relative to bcc Ba, hcp Ho (with weak ferromagnetic 5d moments in r²SCAN; another order or stacking of that metal may lie slightly lower), tetragonal Pa and O₂ molecules.", "Formation energies here have false steps from one lanthanide to the next. In our tests against measurement, and relative to La₂O₃, the sesquioxides in plain r²SCAN are bound too weakly by 0.4 eV for each Pr, 0.25 for Nd and 0.1 for Sm, and too strongly for Tb to Tm. The steps are smaller in alloys. The energy above the hull mostly cancels these steps. These calculations overstate the lanthanides' contraction. In our r²SCAN tests against measured cells, insulators' volumes were typically 2% too large with Pr or Nd and 1 to 2% too small with Dy to Tm, against 0.5% too large with Y, La or Lu.", "No moments survive from a start with parallel spins.", "The band gap is direct, at X. The valence bands are as high at a point near k = (1, 0.29, 0), to within 0.01 eV. The conduction bands are as low at L, to within 0.01 eV. Here k is in the reciprocal axes of the conventional cell.", "The earlier builds can't add it with PAW files that hold 4f electrons in the core. The two runs' gaps are 3.60 eV with the coupling and 3.87 eV without it, and the gap that is given adds that change to the ground state's own."]}, "run_times": {"relaxation_and_ground_state": ["The learned potential PET-OMat, first guess at the structure, which DFT may not use (10 atoms): 11 s on 4 vCPUs (AMD EPYC).", "Our DFT code, r²SCAN single point, 2 runs (10 atoms): 8 s (6×6×6 k-mesh) and 9 s (4×4×4 k-mesh, spin-polarised) on 4 vCPUs (Intel Xeon).", "Our DFT code, r²SCAN relaxation (10 atoms, 4×4×4 k-mesh, 5 steps): 9 s on 4 vCPUs (Intel Xeon).", "Our DFT code, r²SCAN single point with band energies, 2 runs (10 atoms, 4×4×4 k-mesh): 12 s (bands at 33 k-points) and 12 s (bands at 27 k-points) on 4 vCPUs (Intel Xeon).", "Our DFT code, r²SCAN single point with band energies (10 atoms, 4×4×4 k-mesh, bands at 8 k-points): 14 s on 4 vCPUs (Intel Xeon).", "Our DFT code, r²SCAN+SOC single point with band energies (10 atoms, 4×4×4 k-mesh, bands at 8 k-points, with a search for the band edges over many further k-points): 43 s on 4 vCPUs (Intel Xeon).", "Together these used 7.9 vCPU-minutes."]}}